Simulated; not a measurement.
{"formula": "Ca2CrTa2O8", "space_group": "P-1", "property": "refractive index and optical absorption", "method": {"name": "r²SCAN+U by independent particles, moved to HSE06's gap, without excitons, local fields, phonons or spin–orbit coupling", "program": "dft", "known_error": "We have no test on magnets, and in our tests on 54 other crystals with direct gaps over 1.2 eV, it missed the refractive index measured below the gap by 3% on average."}, "notes": ["In a magnet one shift for all transitions is crude, and those within an ion's own shell, which colour many such crystals, are missing.", "The onsets share the error of HSE06's gap. In our tests on 44 magnetic insulators of 3d metals, HSE06 missed the measured gap, mostly an edge of absorption, by 0.7 eV on average, and was usually too wide.", "Coordinates of k are in the reciprocal axes of the conventional cell.", "The remaining notes are on the crystal's structure and ground state.", "In our tests on oxides, the gap in r²SCAN with a U missed measured ones by 0.5 eV on average, and was about as often too wide as too narrow.", "r²SCAN+U can choose the wrong magnetic order, or give one to a crystal that really has none."], "caution": "The crystal's structure or ground state is in some doubt; see the notes after the results.", "values": {"refractive_index_at_long_wavelengths": 2.0, "electronic_permittivity": 4.01, "refractive_index_at_589_nm": 2.05, "refractive_index_at_589_nm_by_polarisation": {"at 31° from c": 2.01, "at 34° from b": 2.03, "at 39° from a": 2.1}, "birefringence_at_long_wavelengths": 0.088, "birefringence_at_589_nm": 0.094, "abbe_number": 30, "onset_of_direct_absorption_at_1_per_μm_eV": 3.55, "onset_above_band_gap_eV": 0.03, "onset_of_direct_absorption_at_10_per_μm_eV": 4.35, "direct_absorption_at_589_nm_per_μm": 0, "efficiency_of_an_ideal_solar_cell_0.5_μm_thick_by_direct_absorption_percent": 0.6}, "structure": {"cell": {"a": 5.346, "b": 6.576, "c": 9.759, "alpha": 105.17, "beta": 90.88, "gamma": 92.28}, "sites": [["Ca", "2i", 0.2476, 0.3768, 0.4145], ["Ca", "2i", 0.2517, 0.9473, 0.5812], ["Cr", "2i", 0.2404, 0.1519, 0.008], ["Ta", "2i", 0.2482, 0.7821, 0.2293], ["Ta", "2i", 0.2619, 0.4992, 0.7671], ["O", "2i", 0.0196, 0.2339, 0.6302], ["O", "2i", 0.0661, 0.498, 0.1448], ["O", "2i", 0.0905, 0.9305, 0.1109], ["O", "2i", 0.1678, 0.6347, 0.6242], ["O", "2i", 0.339, 0.0393, 0.3694], ["O", "2i", 0.4124, 0.2688, 0.8548], ["O", "2i", 0.4631, 0.7252, 0.8666], ["O", "2i", 0.4773, 0.6435, 0.3696]], "relaxed_in": "r²SCAN+U (U = 1 eV on Cr)", "starting_structure": "a calculated one from the Materials Project"}, "ground_state": {"method": "r²SCAN+U", "program": "dft", "energy_above_hull_meV_per_atom": 135, "magnetic_order": "antiferromagnetic"}, "notes_on_the_results": {"notes": ["Every transition is moved up by 1.31 eV, which makes the least direct gap 3.55 eV, as in HSE06. The band gap in HSE06 is 3.52 eV, and without phonons nothing is absorbed between the two.", "The transition across r²SCAN+U's least direct gap, at a point near k = (0, 0.11, 0.17), is weak: its Kane energy 2|p|²/m is 0.03 eV, as a mean over polarisations. No transition at that point up to 3.0 eV higher has a mean Kane energy of 1 eV.", "Some polarisation reaches 1 per μm at 3.55 eV, and at 4.02 eV all of them do, a spread of 0.47 eV. The first polarisation lies at 42° from b and the last at 31° from c, 56° apart. In between, the strongest absorption falls back to 0.00 per μm, at 3.76 eV.", "Up to 11 eV, the mean ε₂, smoothed by 0.1 eV, has peaks of 1.2 at 4.9 eV, 4.9 at 7.7 eV and 4.8 at 9.5 eV.", "The remaining notes are on the crystal's structure and ground state.", "The lowest calculated mixture of competing phases rests on the fitted energy of Cr, with which that metal's compounds are usually off by 0.1 eV for each of its atoms, and seldom by over 0.3. Alloys and other metal-rich compounds of Cr are left out in r²SCAN+U, and one of them might lower the mixture."]}, "run_times": {"this_property": ["HSE06 single point with band energies (26 atoms, 24 k-points, bands at 8 k-points, spin-polarised): 2.0 min on 16 vCPUs (AMD EPYC).", "r²SCAN+U single point with independent-particle optics (26 atoms, 144 k-points, 232 bands, k·p interpolation between the k-points, spin-polarised): 5.7 min on 16 vCPUs (AMD EPYC).", "r²SCAN+U single point with independent-particle optics (26 atoms, 144 k-points, 1 k-point for the optics, 87 empty bands, spin-polarised): 3.1 min on 16 vCPUs (AMD EPYC).", "Together these used 2.9 vCPU-hours."]}}